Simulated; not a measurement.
{"formula": "Ba5YS6", "space_group": "C2/m", "property": "optical response and colour of a metal", "method": {"name": "r²SCAN+rVV10", "program": "dft", "known_error": "In our tests on 21 metals, its reflectance near 633 nm missed the measured one by 4 percentage points in the median, but by 19 to 28 in copper, TiN and AuAl₂, and in an earlier test by 38 in VN."}, "notes": ["The spectrum is that of independent particles, without local fields or spin–orbit coupling. The free electrons' damping isn't calculated, but taken as 0.1 eV. The transitions between bands are smeared by 0.1 eV, and their lifetimes, which would smooth peaks and dips, are left out.", "A reflectance is a flat surface's at normal incidence, and the colour is that of its mirror reflection in daylight. They and ε are means over polarisations. The film is free-standing and has that mean ε, and the sunlight is AM1.5G. The sphere is far smaller than the wavelength, and a value for a range is a mean over photon energy.", "The lowest plasmon is taken as the first energy at which ε₁ rises through zero with an ε₂ under 2, or under 5 if that zero is sharp. The strongest peak of energy loss can lie far higher."], "values": {"unscreened_plasma_energy_of_free_electrons_eV": 2.37, "least_unscreened_plasma_energy_over_polarisations_eV": 2.14, "polarisation_of_plasmon_and_onset": "in the direction in which the crystal conducts best", "lowest_plasmon_eV": 1.22, "interband_onset_eV": null, "width_of_clear_window_above_plasmon_eV": 2.03, "reflectance_percent": {"450 nm": 15, "550 nm": 11, "633 nm": 9, "650 nm": 8}, "permittivity_at_633_nm": {"ε1": 3.4, "ε2": 0.14}, "interband_ε2": {"0.5 eV": 4.9, "0.75 eV": 0.96, "1 eV": 0.41, "1.25 eV": 0.22, "1.5 eV": 0.12, "2 eV": 0.07, "3 eV": 0.09, "5 eV": 3.7}, "colour_CIELAB": {"L*": 40, "a*": -2, "b*": -9, "C*": 10}, "sunlight_absorbed_by_an_opaque_piece_percent": 76, "daylight_through_a_10_nm_film_percent": 96, "width_of_hyperbolic_range_eV": 0.0, "absorption_of_a_small_sphere_in_water_um2_per_um3": {"400 to 700 nm": 0.49, "700 to 1350 nm": 12}, "mean_interband_ε2_from_800_to_2500_nm": 0.83}, "structure": {"cell": {"a": 7.634, "b": 13.182, "c": 7.597, "beta": 109.59}, "sites": [["Ba", "2a", 0, 0, 0], ["Ba", "4g", 0, 0.329, 0], ["Ba", "4h", 0, 0.1658, 0.5], ["Y", "2d", 0, 0.5, 0.5], ["S", "4i", 0.2753, 0, 0.7343], ["S", "8j", 0.2291, 0.3478, 0.7309]], "relaxed_in": "r²SCAN+rVV10", "starting_structure": "a calculated one from the Alexandria database"}, "ground_state": {"method": "r²SCAN+rVV10", "program": "dft", "energy_above_hull_meV_per_atom": 27, "magnetic_order": "none"}, "notes_on_the_results": {"notes": ["The free electrons' plasma energy is 2.37 eV (2.7 at 48° from a, 2.3 at 28° from c and 2.1 along b). The plasmon is given for light polarised in the direction in which the crystal conducts best. With the transitions between bands, the lowest plasmon lies at 1.22 eV, where that polarisation's ε₁ rises through zero and ε₂, with the free electrons' part, is 0.47.", "Up to 8 eV, the mean ε₂ of the transitions between bands has a local peak of 7.2 at 7.2 eV. For light polarised in the direction in which the crystal conducts best, the ε₂ of the transitions between bands is already over 1 at 0.3 eV, the lowest energy that is looked at, so no onset is given. But it falls under 1 higher up. Counting only energies below 5 eV, it stays there longest from 0.33 eV, and that stretch ends at 3.25 eV. It stays under 1 from the plasmon up to 3.25 eV, which is a clear window of 2.03 eV.", "Between 0.5 and 5 eV, a small sphere of it in water absorbs with its most prominent peak at 0.93 eV, where its cross-section for each volume is 82 μm² per μm³ and ε is −3.6 + 1.0i for the polarisation that absorbs most. The sphere's plasmon needs ε₁ near −3.5 and a small ε₂.", "The remaining notes are on the crystal's structure and ground state.", "The ground state's Fermi level lies about 0.6 eV above a gap of about 2.3 eV, with 1 electron between them for every 12 atoms."]}, "run_times": {"this_property": ["r²SCAN+rVV10 single point with independent-particle optics (12 atoms, 192 k-points, 48-point k-mesh for the optics, 177 bands, k·p interpolation between the k-points): 39 s on 16 vCPUs (AMD EPYC)."]}}